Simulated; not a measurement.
{"material": "amorphous Si₆₇Ba₃₃ oxide", "family": "optical oxide films and glasses", "design": {"base": "Si", "second": "Ba", "second_percent": 33, "third": null, "third_percent": 0, "fourth": null, "fourth_percent": 0}, "nominal_atomic_percent": {"Ba": 12.36, "O": 62.55, "Si": 25.09}, "method": "One cell of this glass, which learned potentials quenched from the melt and DFT then relaxed. One cell's values scatter about the glass's. Springs kept the hot anions from pairing. So fast a quench leaves more disorder than a real glass has, and the composition may really crystallise or unmix. VASP then calculated the cells in r²SCAN+rVV10 at one k-point, without spin. A cell counts as relaxed if no force is over 0.15 eV/Å. A learned potential proposes how the ions follow a strain or a field, and directions in which it slides are pinned. That can leave one cell's modulus a fifth too high. The moduli are Voigt's averages, an upper bound. Neighbours are counted within 1.32 times the cation's usual distance to its three nearest anions, and their means are over the cations. The mean bond length averages each kind of bond's median. The formation energy is from the elements' crystals and molecules, whose runs had their own cutoff and k-meshes, with no correction. The electrons' responses are plain r²SCAN's. The spectrum is of independent electrons on a finer mesh, with the empty bands raised by HSE06's shift. Tauc's line is fitted where α is 30,000 to 200,000 per cm, and no gap is given where it ends well below the cells' lowest transitions. The index is at 633 nm, from ε∞ in a finite field, with that spectrum's dispersion.", "check_against_measurements": {"summary": "Against measurements on dense films and bulk glasses of oxides and oxynitrides, this method's mean error, and its root-mean-square error in a change, were: density 1% low and 5% (45 cases); Young's modulus 18% low and 21% (29 cases); index 1% high and 3% (34 cases); dielectric constant κ 3% low and 37% (76 cases); Tauc gap 13% low and 23% (31 cases, and 1 with no value). Over amorphous materials of all sorts, they were 1% high and 2% for 50 bond lengths, and 1% high and 13% for 53 coordination numbers. No formation energy or thermal conductivity was compared.", "properties": {"density": {"bar": "met", "least_change_taken_as_resolved": "12%"}, "Young's modulus": {"bar": "missed, with an error in a change of 21% (23% among films), against a bar of 11% and 64% for predicting no change", "least_change_taken_as_resolved": "26%"}, "refractive index": {"bar": "missed, with an error in a change of 4.1% among films, against a bar of 3.5% and 19% for predicting no change", "least_change_taken_as_resolved": "7%"}, "dielectric constant κ": {"bar": "missed, with an error in a change of 37% (45% among films), against a bar of 15% and 90% for predicting no change", "least_change_taken_as_resolved": "57%"}, "Tauc gap": {"bar": "missed, with an error in a change of 23%, against a bar of 9% and 39% for predicting no change", "least_change_taken_as_resolved": "26%"}, "mean bond length": {"bar": "missed, with an error in a change of 2.7% among films, against a bar of 2% and 22% for predicting no change", "least_change_taken_as_resolved": "4%"}, "mean coordination number": {"bar": "missed, with an error in a change of 13% (15% among films), against a bar of 10% and 69% for predicting no change", "least_change_taken_as_resolved": "17%"}}}, "atoms_in_the_cell": {"Ba": 13, "O": 63, "Si": 25}, "density_g_per_cm3": 3.78, "youngs_modulus_gpa": 54.546, "mean_coordination": 5.342, "mean_bond_length_angstrom": 2.223, "formation_energy_ev_per_atom": -3.136, "static_dielectric_constant": 8.575, "refractive_index": 1.641, "tauc_gap_ev": 6.029, "bulk_modulus_gpa": 45.595, "shear_modulus_gpa": 20.969, "electronic_dielectric_constant": 2.649, "hse06_gap_between_levels_at_gamma_ev": 5.421, "failures": [], "structure_from_the_learned_potential": {"cubic_cell_side_angstrom": 11.527, "positions_angstrom": {"Ba": [[8.732, 7.307, 8.741], [9.357, 8.696, 1.279], [2.701, 2.312, 2.211], [0.912, 10.388, 10.954], [7.196, 2.481, 4.943], [2.959, 7.637, 2.513], [6.734, 5.236, 1.526], [10.117, 1.534, 0.774], [6.479, 4.166, 8.782], [10.986, 7.707, 4.359], [2.795, 2.753, 6.456], [10.956, 1.55, 4.433], [10.442, 10.525, 7.021]], "O": [[8.883, 3.156, 3.031], [2.257, 5.48, 6.59], [3.001, 0.769, 9.975], [6.045, 0.039, 6.656], [1.186, 6.712, 9.522], [5.958, 10.206, 1.474], [5.725, 4.552, 6.375], [9.62, 10.71, 10.902], [5.488, 0.9, 8.999], [0.164, 7.064, 7.146], [2.114, 7.664, 5.04], [1.94, 8.844, 8.113], [2.044, 5.402, 0.067], [6.413, 9.058, 6.143], [0.181, 9.228, 2.173], [2.736, 0.933, 4.733], [1.2, 6.045, 2.99], [4.382, 0.245, 2.874], [4.32, 10.253, 5.035], [9.88, 4.31, 0.898], [9.413, 5.916, 2.926], [11.51, 0.268, 9.052], [8.668, 6.483, 11.42], [0.019, 10.435, 4.554], [7.392, 2.052, 7.566], [9.02, 11.019, 2.512], [1.22, 1.937, 11.516], [11.02, 8.753, 9.051], [8.862, 0.014, 5.183], [0.037, 5.232, 5.214], [7.259, 9.66, 10.792], [0.527, 0.381, 2.313], [10.414, 5.029, 9.988], [3.96, 8.045, 9.52], [4.347, 9.881, 7.635], [6.921, 3.273, 11.46], [6.356, 6.846, 9.292], [0.025, 4.497, 7.703], [4.716, 10.435, 10.674], [8.86, 4.759, 7.967], [4.991, 1.363, 11.498], [1.468, 2.491, 8.85], [5.42, 8.002, 0.078], [10.333, 2.619, 8.939], [8.891, 8.11, 6.304], [7.563, 0.775, 11.09], [4.26, 6.138, 4.794], [6.714, 11.23, 3.83], [11.3, 3.855, 3.003], [7.852, 11.167, 8.732], [3.287, 3.378, 10.47], [1.944, 8.082, 0.14], [6.849, 6.775, 5.054], [6.158, 4.56, 3.816], [0.165, 1.616, 6.789], [3.939, 7.39, 7.019], [8.11, 9.051, 4.053], [6.557, 1.366, 1.895], [11.246, 6.635, 0.256], [4.114, 4.349, 1.329], [2.358, 10.23, 3.254], [1.973, 3.67, 4.26], [4.536, 5.675, 10.647]], "Si": [[3.54, 8.541, 8.058], [5.806, 9.579, 11.514], [1.246, 6.757, 11.168], [8.314, 10.734, 3.913], [10.004, 5.612, 11.438], [5.923, 11.502, 2.47], [8.169, 10.978, 10.35], [3.108, 6.716, 5.796], [3.382, 11.179, 4.086], [5.777, 5.483, 5.063], [6.775, 0.678, 7.979], [4.556, 0.46, 10.23], [0.674, 10.473, 3.076], [7.58, 8.187, 5.4], [0.624, 5.563, 6.686], [5.102, 7.129, 10.187], [9.79, 4.411, 2.58], [0.885, 4.755, 3.826], [0.678, 7.86, 8.508], [6.531, 1.81, 0.313], [2.166, 2.198, 10.281], [3.492, 4.695, 11.448], [5.285, 10.169, 6.33], [0.069, 1.7, 8.383], [10.2, 4.209, 8.602]]}}, "structure_relaxed_by_dft": {"cubic_cell_side_angstrom": 11.536, "positions_angstrom": {"Ba": [[8.741, 7.332, 8.756], [9.362, 8.705, 1.275], [2.692, 2.312, 2.224], [0.883, 10.401, 10.958], [7.179, 2.482, 4.937], [2.943, 7.652, 2.528], [6.737, 5.253, 1.523], [10.145, 1.539, 0.79], [6.487, 4.178, 8.788], [10.971, 7.715, 4.365], [2.791, 2.761, 6.463], [10.919, 1.55, 4.43], [10.501, 10.492, 7.005]], "O": [[8.883, 3.158, 3.043], [2.257, 5.49, 6.599], [3.01, 0.774, 9.98], [6.055, 0.034, 6.66], [1.188, 6.71, 9.54], [6.018, 10.205, 1.473], [5.698, 4.563, 6.379], [9.639, 10.732, 10.922], [5.509, 0.899, 9.011], [0.164, 7.082, 7.163], [2.088, 7.668, 5.048], [1.937, 8.856, 8.135], [2.051, 5.406, 0.077], [6.418, 9.055, 6.151], [0.179, 9.236, 2.181], [2.78, 0.948, 4.723], [1.178, 6.055, 2.977], [4.391, 0.205, 2.848], [4.327, 10.252, 5.04], [9.887, 4.318, 0.911], [9.415, 5.925, 2.939], [11.522, 0.261, 9.029], [8.678, 6.489, 11.425], [0.022, 10.446, 4.563], [7.388, 2.07, 7.552], [9.042, 11.028, 2.532], [1.215, 1.939, 11.52], [11.031, 8.756, 9.091], [8.875, 11.526, 5.209], [0.038, 5.251, 5.218], [7.285, 9.665, 10.775], [0.53, 0.388, 2.329], [10.428, 5.005, 10.01], [3.963, 8.047, 9.533], [4.352, 9.893, 7.647], [6.94, 3.284, 11.476], [6.362, 6.855, 9.293], [0.021, 4.513, 7.711], [4.74, 10.451, 10.693], [8.867, 4.784, 7.98], [4.999, 1.378, 11.509], [1.458, 2.493, 8.855], [5.444, 8.008, 0.079], [10.334, 2.617, 8.919], [8.9, 8.093, 6.301], [7.561, 0.771, 11.1], [4.252, 6.159, 4.786], [6.726, 11.232, 3.843], [11.299, 3.858, 3.018], [7.878, 11.196, 8.733], [3.285, 3.389, 10.468], [1.938, 8.093, 0.15], [6.839, 6.777, 5.036], [6.14, 4.556, 3.811], [0.176, 1.632, 6.77], [3.927, 7.406, 7.02], [8.113, 9.048, 4.054], [6.573, 1.362, 1.901], [11.255, 6.633, 0.258], [4.122, 4.333, 1.331], [2.354, 10.233, 3.268], [1.979, 3.697, 4.266], [4.542, 5.684, 10.668]], "Si": [[3.54, 8.553, 8.072], [5.838, 9.587, 11.519], [1.248, 6.758, 11.188], [8.323, 10.732, 3.929], [10.014, 5.61, 11.448], [5.945, 11.502, 2.473], [8.189, 10.998, 10.352], [3.101, 6.725, 5.797], [3.399, 11.181, 4.082], [5.764, 5.488, 5.059], [6.788, 0.685, 7.977], [4.567, 0.468, 10.241], [0.676, 10.484, 3.082], [7.581, 8.182, 5.401], [0.622, 5.579, 6.694], [5.111, 7.134, 10.199], [9.788, 4.415, 2.59], [0.878, 4.768, 3.828], [0.679, 7.865, 8.533], [6.543, 1.818, 0.32], [2.167, 2.201, 10.283], [3.498, 4.695, 11.46], [5.293, 10.172, 6.337], [0.065, 1.701, 8.369], [10.206, 4.214, 8.608]]}}, "run_times": ["melt and quench on the learned potential PET-MAD-S 1.6 (with VASP's single points, to correct its pressure), 5 runs (99 to 101 atoms): 7,138 to 9,799 s each on 4 vCPUs (AMD EPYC).", "r²SCAN+rVV10 relaxation in VASP, 6 runs (99 to 101 atoms): 345 to 860 s each on 16 vCPUs (AMD EPYC, Intel Xeon).", "r²SCAN response to a field in VASP, 4 runs (99 to 101 atoms): 882 to 2,048 s each on 16 vCPUs (AMD EPYC, Intel Xeon).", "r²SCAN+rVV10 force constants in VASP, 4 runs (99 to 101 atoms): 624 to 961 s each on 16 vCPUs (AMD EPYC, Intel Xeon).", "r²SCAN+rVV10 elastic constants in VASP, 6 runs (99 to 101 atoms): 666 to 1,556 s each on 16 vCPUs (AMD EPYC, Intel Xeon).", "HSE06 levels in VASP, 4 runs (99 to 101 atoms): 174 to 267 s each on 16 vCPUs (AMD EPYC, Intel Xeon).", "r²SCAN optical spectrum in VASP, 4 runs (99 to 101 atoms): 443 to 633 s each on 16 vCPUs (AMD EPYC, Intel Xeon).", "melt and quench on the learned potential PET-MAD-S 1.6 (101 atoms): 3,402 s on 4 vCPUs (Intel Xeon)."]}